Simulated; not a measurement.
{"formula": "SrAg2PuF8", "space_group": "Pmmm", "property": "magnetic ground state among collinear orders", "method": {"name": "r²SCAN", "program": "dft", "known_error": "On compounds of Ce, Yb and the actinides in our tests, it told rightly whether a magnet has a net moment or is an antiferromagnet in 29 of 41, and gave moments to 30 of 43 that have no magnetic order."}, "notes": ["The moments are spins alone, and a site's is that within a sphere whose radius is about 0.4 of its atom's shortest bond.", "The values with spin–orbit coupling rest on a further run, with no atom moved and the spins started along c. All the others leave it out. A small change in an actinide's spin doesn't show that the coupling matters little.", "A partly filled 5f shell has several states in r²SCAN, and a calculation can end in one that is up to 0.1 eV per atom above the lowest, with another gap and another ranking of the magnetic orders.", "The moments on plutonium are the spins alone, without the orbital moment, which opposes the spin and is usually as large or larger. The real moments on plutonium, and their order, may be quite different, or they may vanish.", "r²SCAN puts the filled 5f levels of plutonium too high and the empty ones too low, so the real gap may be much wider than r²SCAN's, as it was by 1.5 to 2 eV in our tests of three dioxides."], "caution": "Some of these results are doubtful; see the notes after them.", "structure": {"cell": {"a": 3.975, "b": 5.794, "c": 8.039}, "sites": [["Ag", "2q", 0, 0, 0.2331], ["Sr", "1f", 0.5, 0.5, 0], ["Pu", "1h", 0.5, 0.5, 0.5], ["F", "2m", 0, 0.2574, 0], ["F", "2n", 0, 0.2873, 0.5], ["F", "4v", 0.5, 0.2761, 0.2781]], "relaxed_in": "r²SCAN", "starting_structure": "a calculated one from the Alexandria database"}, "values": {"magnetic_order": "antiferromagnetic", "kind_of_order_is_decided_in_this_method": true, "net_moment_μB_per_formula_unit": 0.0, "site_moments_μB": {"Pu": [3.57, -3.57]}, "with_spin_orbit": {"sizes_of_spin_moments_μB": {"Pu": 3.41}}, "without_it_on_the_same_k_points": {"sizes_of_spin_moments_μB": {"Pu": 3.57}}}, "ground_state": {"method": "r²SCAN", "program": "dft", "energy_above_hull_meV_per_atom": 32}, "notes_on_the_results": {"notes": ["By their coarse meshes of k-points, the list's energies can be several meV off.", "Spins are opposed in all of the Pu–Pu pairs at 3.98 Å. The spins form alternating (111) layers, 3.0 Å apart.", "This is the lowest state found from eight collinear starts. The list's distances and energies, per Pu, are from rougher runs with fewer k-points, on the structure relaxed from parallel spins. With the two compared states relaxed and with the full k-points, this state lies 3.8 meV per Pu below parallel spins. The list leaves out further states, from −0.1 up."]}}